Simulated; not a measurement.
{"series": "Pt(MeCp)(CH2)(CH3)2* (MeCp is methylcyclopentadienyl, C6H7), on the clean faces of conductors", "what_changes": "the face", "about": "These values are gathered from the members' own records, and the series may have further members that aren't given here. A pair of members is compared in the methods that have both. The methods disagree on it if two put it in opposite orders, each by more than any stated margin, and it's otherwise too close to tell if one is within that margin. Signs are counted likewise. A percentage is null where the mean size is within the margin. Agreement between methods doesn't show that they're right.", "quantities": [{"quantity": "the energy of Pt(solid) + 9 CH4(g) → Pt(MeCp)(CH2)(CH3)2* + 10.5 H2(g), in eV", "methods_and_checks": ["Plane-wave PAW DFT. rev-vdW-DF2 made the structures and vibrations, from starts that learned potentials proposed, and r²SCAN+rVV10, optB88-vdW and RPBE are single points on those structures. optB88-vdW is close kin to rev-vdW-DF2, so their agreement shows little, and RPBE has no dispersion, so it binds large fragments too weakly. A star marks what is adsorbed. Each fragment is alone in its cell on a clean face, where a film that grows is crowded and rough. Energies are electronic, with no zero-point energy unless they say so. Against 9 binding energies of H, O and small molecules on Ru, Rh and Ir, derived from measurements, the mean absolute error was 0.33 eV (29% of the mean size) in rev-vdW-DF2, 0.49 (43%) in r²SCAN+rVV10, 0.33 (29%) in optB88-vdW and 0.29 (25%) in RPBE. In rev-vdW-DF2, all of them were too strong. RPBE's error is mostly that of NH₃ and two alkanes, which it binds too weakly or not at all. In rev-vdW-DF2, 7 differences between them of over 0.2 eV (0.61 on average) were 25% off, and 100% had the right sign. So rev-vdW-DF2 missed our pass mark (0.2 eV and 25%, with differences under 50% off and 85% right in sign). Trends between faces are barely tested. No measured case had a halogen, a precursor or a large ligand, or was on Mo or a compound. In all 26 whole reactions that were checked against tabulated enthalpies (of metal halides, carbonyls and RuO₄), all four methods put the way from the gaseous precursor to the film too far uphill, by a mean 1.6 to 1.9 eV a molecule (47% to 57% of the mean size). Their spread doesn't show this error, and how it's shared among the steps is unknown."], "members": [{"member": "Pt(111)", "note": "It has a ring that lies on the slab, and holds its Pt by only one carbon, so it's well on the way to splitting.", "rev-vdW-DF2": 7.26, "r²SCAN+rVV10": 7.7, "optB88-vdW": 7.26, "RPBE": 10.81}, {"member": "PtSi(011)", "rev-vdW-DF2": 7.57, "r²SCAN+rVV10": 8.07, "optB88-vdW": 7.46, "RPBE": 10.45}], "agreement": {"margin": 0.05, "all methods but RPBE": {"on_each_member's_sign": {"agree": 2, "disagree": 0}, "on_each_pair's_order": {"agree": 1, "disagree": 0}}, "all methods": {"on_each_member's_sign": {"agree": 2, "disagree": 0}, "on_each_pair's_order": {"agree": 0, "disagree": 1}}, "r²SCAN+rVV10 against rev-vdW-DF2": {"on_each_member's_sign": {"agree": 2, "disagree": 0}, "on_each_pair's_order": {"agree": 1, "disagree": 0}, "mean_difference": 0.47, "mean_absolute_difference_as_percent_of_the_mean_size": 6.3, "mean_absolute_difference_in_changes_between_members_as_percent_of_their_mean_size": 19.4}, "optB88-vdW against rev-vdW-DF2": {"on_each_member's_sign": {"agree": 2, "disagree": 0}, "on_each_pair's_order": {"agree": 1, "disagree": 0}, "mean_difference": -0.055, "mean_absolute_difference_as_percent_of_the_mean_size": 0.7, "mean_absolute_difference_in_changes_between_members_as_percent_of_their_mean_size": 35.5}, "RPBE against rev-vdW-DF2": {"on_each_member's_sign": {"agree": 2, "disagree": 0}, "on_each_pair's_order": {"agree": 0, "disagree": 1}, "mean_difference": 3.21, "mean_absolute_difference_as_percent_of_the_mean_size": 43.4, "mean_absolute_difference_in_changes_between_members_as_percent_of_their_mean_size": 216.1}}}]}